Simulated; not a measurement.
{"formula": "Ga2Se3", "space_group": "Cc", "property": "electronic permittivity and Born charges", "method": {"name": "HSE06 perturbation theory, with the ions held, on the structure from r²SCAN", "program": "our DFT code", "known_error": "In our tests of HSE06 on 19 crystals without moments, the electronic permittivity was typically 2% from the measured one, and at worst 35% too low."}, "notes": ["The structure's stability wasn't tested in HSE06.", "The remaining notes are on the crystal's structure and ground state.", "The gap in r²SCAN is typically 20 to 30% too narrow, by our tests."], "caution": "Some of these results are doubtful; see the notes after them.", "values": {"electronic_permittivity": null, "refractive_index": null, "principal_refractive_indices": null, "birefringence": null, "reflectance_below_the_gap": null, "electronic_polarisability_Å3_per_formula_unit": null, "electronic_permittivity_tensor": null, "born_charges_e": null}, "structure": {"cell": {"a": 6.727, "b": 11.827, "c": 6.695, "beta": 108.64}, "sites": [["Ga", "4a", 0, 0.0852, 0], ["Ga", "4a", 0.0321, 0.2512, 0.5035], ["Se", "4a", 0.1341, 0.4146, 0.3634], ["Se", "4a", 0.145, 0.2566, 0.8899], ["Se", "4a", 0.1619, 0.0781, 0.3851]], "relaxed_in": "r²SCAN", "starting_structure": "a measured one from the Crystallography Open Database"}, "ground_state": {"method": "r²SCAN", "program": "our DFT code", "energy_above_hull_meV_per_atom": 0, "magnetic_order": "none"}, "notes_on_the_results": {"notes": ["The numbers that follow are only as calculated, and are too unsure to count as results. The response to a field didn't converge with the k-points of our usual mesh, and a run on a finer one gave no result.", "Electronic permittivity ε∞, with the ions held: 6.24 along b, and from 6.28 to 6.53 in the plane of a and c, with a mean of 6.35. Well below the gap and above the vibrations, the mean gives a refractive index of 2.520, and the birefringence is 0.059.", "Born charges in e, as means over directions: Ga1 +2.68 (principal values +2.37, +2.66 and +3.02), Ga2 +2.66, Se1 −1.62 (principal values −2.39, −1.28 and −1.18), Se2 −1.85 (principal values −2.46, −2.23 and −0.85), Se3 −1.88 (principal values −2.43, −2.29 and −0.92).", "The remaining notes are on the crystal's structure and ground state.", "Only estimates put some other structures of this formula higher, so one may still be lower. They rest partly on a stored DFT result in VASP's r²SCAN, shifted by a fit to the scale of our DFT code's r²SCAN, and partly on a structure that a learned potential relaxed, and DFT didn't."]}, "run_times": {"this_property": ["Our DFT code, HSE06 single point (10 atoms, 3×3×3 k-mesh): 35 s on 16 vCPUs (AMD EPYC).", "Our DFT code, HSE06 DFPT permittivity and Born charges with their ground state (10 atoms, 3×3×3 k-mesh): 20 min on 16 vCPUs (AMD EPYC).", "Our DFT code, r²SCAN DFPT permittivity and Born charges with their ground state, 2 runs (10 atoms): 35 s (3×3×3 k-mesh) and 9.2 min (4×4×4 k-mesh, 8×8×8 k-mesh for the field's response in a reduced basis) on 16 vCPUs (AMD EPYC).", "Our DFT code, HSE06 DFPT permittivity and Born charges with their ground state, unfinished (10 atoms, 80 k-points): 5.0 h on 16 vCPUs (AMD EPYC).", "Together these used 88 vCPU-hours."]}}